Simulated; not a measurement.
{"formula": "SiS2", "space_group": "Ibam", "property": "surface energy and band edges", "of": {"face": "(1 0 0)", "termination": "S, with Si at 1.17 Å beneath it as cut"}, "method": {"name": "r²SCAN+rVV10 on a slab, with HSE06 for the band edges that are marked so", "program": "dft", "known_error": "In our tests on ten faces, ionisation energies were on average 0.4 eV off in HSE06 and 0.8 in r²SCAN, and up to 1.1 and 1.7 too low (MgO), and seven faces' affinities 0.3 and 0.4 eV off on average, and up to 0.9 and 1.2; the surface energy is untested."}, "notes": ["Layers, chains or molecules can stay where the learned potential left them, with forces under the limit, so the outer atoms' moves are unsure.", "The cut breaks no bond between nearest neighbours.", "The slab is bare and stoichiometric. A learned potential (PET-OMat) chose its cut and starting positions, from which r²SCAN+rVV10 relaxed it, with its middle held. A reconstruction may have been missed.", "The remaining notes are on the crystal's structure and ground state.", "The crystal lies 7 meV per atom above another structure of this formula, one from the Materials Project in space group P2_1/c, whose strongest bonds, judged by their lengths, form layers.", "A real form can lie above another if it is made at high pressure or temperature. DFT can also misrank two forms, as r²SCAN puts rutile above anatase, and hcp Co above bcc.", "The gap in r²SCAN+rVV10 is typically 20 to 30% too narrow, by our tests."], "structure": {"cell": {"a": 5.538, "b": 9.543, "c": 5.524}, "sites": [["Si", "4a", 0, 0, 0.25], ["S", "8j", 0.2109, 0.1184, 0]], "relaxed_in": "r²SCAN+rVV10", "starting_structure": "a measured one from the Crystallography Open Database", "slab": {"atoms": 42, "thickness_A": 19.4, "surface_cell": {"a": 5.52, "b": 9.54, "gamma": 90.0}}}, "values": {"surface_energy_J_per_m2": 0.13, "ionisation_energy_eV": 6.43, "electron_affinity_eV": 3.33, "ionisation_energy_hse06_eV": 6.88, "electron_affinity_hse06_eV": 3.03, "gap_at_face_eV": 3.09, "tensile_surface_stress_averaged_over_directions_N_per_m": 0.0, "outer_atoms_move_out_from_slab_middle_A": {"S": 0.06}}, "ground_state": {"method": "r²SCAN+rVV10", "program": "dft", "energy_above_hull_meV_per_atom": 7, "magnetic_order": "none"}, "run_times": {"this_property": ["The learned potential PET-OMat, first guess at the structure, which DFT may not use (6 atoms): 10 s on 4 vCPUs (AMD EPYC).", "The learned potential PET-OMat, screening and relaxations of candidate slabs, 3 runs (at most 128 atoms): from 25 s (1 face) to 3.4 min (14 faces) on 16 vCPUs, summing to 4.3 min.", "r²SCAN+rVV10 relaxation in a fixed cell, 6 runs (cell with vacuum): from 29 s (18 atoms, 9 k-points, 3 steps) to 2.1 min (18 atoms, 9 k-points, 5 steps) on 16 vCPUs, summing to 6.5 min.", "r²SCAN+rVV10 single point, 8 runs: from 6 s (6 atoms, 96 k-points) to 36 s (18 atoms, 9 k-points, cell with vacuum) on 4 vCPUs (AMD EPYC), summing to 2.5 min.", "r²SCAN+rVV10 single point, 4 runs (cell with vacuum): from 18 s (30 atoms, 16 k-points) to 31 s (42 atoms, 12 k-points) on 16 vCPUs (AMD EPYC), summing to 1.7 min.", "r²SCAN+rVV10 single point with band energies, 3 runs (cell with vacuum): from 17 s (30 atoms, 16 k-points, bands at 28 k-points) to 51 s (42 atoms, 12 k-points, bands at 18 k-points) on 16 vCPUs (AMD EPYC), summing to 92 s.", "r²SCAN+rVV10 single point with band energies, 2 runs (6 atoms, bands at 1 k-point): 5 s (32 k-points) and 6 s (4×4×4 k-mesh) on 4 vCPUs (AMD EPYC).", "HSE06 single point with band energies (6 atoms, 32 k-points, bands at 2 k-points): 12 s on 16 vCPUs (AMD EPYC).", "HSE06 single point, 3 runs (cell with vacuum): from 25 s to 78 s (both of those: 18 atoms, 9 k-points) on 16 vCPUs (AMD EPYC), summing to 2.8 min.", "Together these used 4.7 vCPU-hours.", "These runs were for 3 cuts of its faces together."]}}